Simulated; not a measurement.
{"formula": "ScMg2Pd", "space_group": "F-43m", "property": "optical response and colour of a metal", "method": {"name": "r²SCAN", "program": "dft", "known_error": "In our tests on 21 metals, its reflectance near 633 nm missed the measured one by 4 percentage points in the median, but by 19 to 28 in copper, TiN and AuAl₂, and in an earlier test by 38 in VN."}, "notes": ["The spectrum is that of independent particles, without local fields or spin–orbit coupling. The free electrons' damping isn't calculated, but taken as 0.1 eV. The transitions between bands are smeared by 0.1 eV, and their lifetimes, which would smooth peaks and dips, are left out.", "A reflectance is a flat surface's at normal incidence, and the colour is that of its mirror reflection in daylight. They and ε are means over polarisations. The film is free-standing and has that mean ε, and the sunlight is AM1.5G. The sphere is far smaller than the wavelength, and a value for a range is a mean over photon energy. The dip is the lowest clear local minimum from 390 to 750 nm, and its place is only rough.", "The lowest plasmon is taken as the first energy at which ε₁ rises through zero with an ε₂ under 2, or under 5 if that zero is sharp. The strongest peak of energy loss can lie far higher. Over 8 eV ε₁ often grazes zero, so the plasmon can be many eV wide, and another zero could have counted. Its energy hasn't been tested against measurement."], "caution": "The crystal's structure or ground state is in some doubt; see the notes after the results.", "values": {"unscreened_plasma_energy_of_free_electrons_eV": 4.31, "lowest_plasmon_eV": 12.31, "interband_onset_eV": null, "reflectance_percent": {"450 nm": 44, "550 nm": 49, "633 nm": 45, "650 nm": 44}, "permittivity_at_633_nm": {"ε1": 0.71, "ε2": 13}, "dip_in_reflectance": {"wavelength_nm": 500, "reflectance_percent": 41}, "interband_ε2": {"0.5 eV": 36, "0.75 eV": 48, "1 eV": 36, "1.25 eV": 18, "1.5 eV": 11, "2 eV": 13, "3 eV": 11, "5 eV": 9.3}, "colour_CIELAB": {"L*": 74, "a*": 1, "b*": 3, "C*": 3}, "sunlight_absorbed_by_an_opaque_piece_percent": 42, "daylight_through_a_10_nm_film_percent": 35, "absorption_of_a_small_sphere_in_water_um2_per_um3": {"400 to 700 nm": 21, "700 to 1350 nm": 8.3}, "mean_interband_ε2_from_800_to_2500_nm": 31}, "structure": {"cell": {"a": 6.7}, "sites": [["Sc", "4a", 0, 0, 0], ["Mg", "4b", 0.5, 0.5, 0.5], ["Mg", "4c", 0.25, 0.25, 0.25], ["Pd", "4d", 0.75, 0.75, 0.75]], "relaxed_in": "r²SCAN", "starting_structure": "a calculated one from the Open Quantum Materials Database"}, "ground_state": {"method": "r²SCAN", "program": "dft", "energy_above_hull_meV_per_atom": 76, "magnetic_order": "none"}, "notes_on_the_results": {"notes": ["The mean ε₁ first rises through zero at 1.85 eV, but with an ε₂ of 11 that is too damped to count as a plasmon. The lowest zero that is sharp, or has little loss, is the plasmon at 12.31 eV.", "Up to 8 eV, the mean ε₂ of the transitions between bands has local peaks of 51 at 0.8 eV, 13 at 2.1 eV and 12 at 4.8 eV. It is already over 1 at 0.3 eV, the lowest energy that is looked at, so no onset is given. A clear window, in which it stays under 1 just above the plasmon, is looked for only where the plasmon lies under 5 eV.", "Between 0.5 and 5 eV, a small sphere of it in water absorbs with its most prominent peak at 4.44 eV, where its cross-section for each volume is 54 μm² per μm³ and ε is −0.72 + 7.9i. The sphere's plasmon needs ε₁ near −3.5 and a small ε₂.", "The remaining notes are on the crystal's structure and ground state.", "Another structure of this formula, one from OQMD in space group Cmcm, lies 59 meV per atom below the crystal."]}, "run_times": {"this_property": ["r²SCAN single point with independent-particle optics (4 atoms, 9×9×9 k-mesh, 59 bands, k·p interpolation between the k-points): 27 s on 4 vCPUs (Intel Xeon)."]}}